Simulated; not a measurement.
{"formula": "PrCd", "space_group": "Pm-3m", "property": "surface energy and work function", "of": {"face": "(1 1 1)", "termination": "half a plane of Cd, with Pr at 1.12 Å beneath it as cut"}, "method": {"name": "r²SCAN on a slab", "program": "our DFT code", "known_error": "In our r²SCAN tests on four faces of Fe and Ni, work functions were 0.25 to 1.0 eV too low, and Fe's mean surface energy matched measurement; other magnets' are untested."}, "notes": ["The slab was started in the crystal's magnetic order, and no other was tried at the face.", "The surface stress is rough: in our test on one face of a metal, it went from 0.8 to 1.9 N/m with the mesh and the thickness.", "The cut leaves half of one plane on each side, and a face that ends in a whole plane can have very different values.", "The cut breaks 23.1 Pr–Cd (3.35 Å) and 11.6 Pr–Pr (3.87 Å) bonds per nm², for the two new faces together.", "The slab is bare and stoichiometric. A learned potential (PET-OMat) chose its cut and starting positions, from which r²SCAN relaxed it. A reconstruction may have been missed, and no other thickness was tried.", "The remaining notes are on the crystal's structure and ground state.", "Pr is calculated as trivalent, with its 4f electrons held in the core, so their moment and levels are left out. Its PAW file is pslibrary's, regenerated with an added f projector that was set by agreement with VASP."], "caution": "The crystal's structure or ground state is in some doubt; see the notes after the results.", "values": {"surface_energy_J_per_m2": 0.98, "work_function_eV": 3.05, "tensile_surface_stress_averaged_over_directions_N_per_m": 0.9, "outer_atoms_move_out_from_slab_middle_A": {"Cd": -0.34}}, "structure": {"cell": {"a": 3.871}, "sites": [["Pr", "1a", 0, 0, 0], ["Cd", "1b", 0.5, 0.5, 0.5]], "relaxed_in": "r²SCAN", "starting_structure": "a measured one from the Crystallography Open Database", "slab": {"atoms": 28, "thickness_A": 15.6, "surface_cell": {"a": 5.47, "b": 9.48, "gamma": 90.0}}}, "ground_state": {"method": "r²SCAN", "program": "our DFT code", "energy_above_hull_meV_per_atom": 0, "magnetic_order_without_4f_moments": "ferromagnetic"}, "notes_on_the_results": {"notes": ["Another cut of this face gives 0.99 J/m², as the mean of its two sides.", "The remaining notes are on the crystal's structure and ground state.", "DFT often gives a metal weak moments, outside its 4f shells, that the real one lacks, so this one's may not be real. In the real crystal, ordered 4f spins can induce such weak moments, and set their order."]}, "run_times": {"this_property": ["The learned potential PET-OMat, first guess at the structure, which DFT may not use (2 atoms): 8 s on 4 vCPUs (AMD EPYC).", "The learned potential PET-OMat, screening and relaxations of candidate slabs, 3 runs (at most 96 atoms): from 20 s (1 face) to 30 s (8 faces) on 16 vCPUs, summing to 72 s.", "Our DFT code, r²SCAN relaxation in a fixed cell, 4 runs (spin-polarised, cell with vacuum, 4 steps): from 27 s (8 atoms, 100 k-points) to 2.2 min (28 atoms, 28 k-points) on 16 vCPUs (AMD EPYC), summing to 3.7 min.", "Our DFT code, r²SCAN single point, 3 runs (spin-polarised, cell with vacuum): from 40 s (12 atoms, 140 k-points) to 2.6 min (28 atoms, 60 k-points) on 16 vCPUs (AMD EPYC), summing to 4.2 min.", "Our DFT code, r²SCAN single point, 5 runs (spin-polarised): from 20 s (2 atoms, 3,332 k-points) to 1.9 min (4 atoms, 1,740 k-points) on 4 vCPUs (AMD EPYC), summing to 5.3 min.", "Together these used 2.8 vCPU-hours.", "These runs were for 4 cuts of its faces together."]}}